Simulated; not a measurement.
{"formula": "DyNiSb", "space_group": "F-43m", "property": "the band gap in LAK, TASK, mTASK or HLE17, semilocal stand-ins for a hybrid", "method": {"name": "a meta-GGA made for gaps, starting from the crystal as relaxed in r²SCAN", "program": "VASP 6.6.1", "settings": {"functional": "TASK"}, "run_in": "TASK", "in_general": "Each meta-GGA is self-consistent on the ground state's structure and magnetic order, without spin–orbit coupling. In our tests against measured gaps, mean errors for s–p semiconductors and wide-gap insulators were: TASK +0.1 and −0.5 eV, mTASK +0.4 and +0.5, LAK −0.2 and −2.4, HLE17 −0.3 and −1.7, and r²SCAN −0.6 and −2.5. All were low for oxides with empty d shells, and TASK averaged −0.7 in oxides and fluorides. VASP gives the levels, and our own scripts find the band edges. Any check in GPAW calls Libxc through a wrapper of our own for LAK and HLE17, and makes some of its PAW files afresh.", "caveats": ["Our PAW files hold the 4f electrons of Dy in the core, as those of a trivalent ion, so its 4f moments and levels are left out unless a method treats that shell by name."]}, "values": {"band_gap_in_TASK_in_eV": 0.52, "excess_of_the_least_direct_gap_over_the_band_gap_in_TASK_in_eV": 0.9}, "structure": {"cell": {"a": 6.309}, "sites": [["Dy", "4a", 0, 0, 0], ["Ni", "4c", 0.25, 0.25, 0.25], ["Sb", "4b", 0.5, 0.5, 0.5]], "relaxed_in": "r²SCAN", "starting_structure": "a measured one from the Crystallography Open Database"}, "notes_on_the_results": {"notes": ["Band gap in TASK, by VASP, on the structure that r²SCAN gave: 0.52 eV, indirect, from Γ to X. The least direct gap is 1.43 eV, at a point near k = (0.12, 0.03, 0). Here k is in the reciprocal axes of the conventional cell.", "Band gap in r²SCAN itself, by our DFT code in the ground state: 0.42 eV, indirect, from Γ to X."]}, "run_times": {"this_calculation": ["VASP, TASK ground state and band-edge search (3 atoms, 7×7×7 k-mesh): 70 s on 16 vCPUs (AMD EPYC)."]}}